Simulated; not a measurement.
{"formula": "CoCrSe3", "space_group": "Cmc2_1", "property": "magnetocrystalline anisotropy and orbital moments", "method": {"name": "r²SCAN with spin–orbit coupling, in the projected form, by second variation, summed by tetrahedra, without the spins' canting", "program": "dft", "known_error": "On 20 ferromagnetic metals in our tests, given their measured structures and orders, it had the measured easy direction for 16 and the anisotropy constant within a factor of two for 10, but another order can reverse its sign. r²SCAN has no unique form for spins that can tilt. On 60 random magnets with small cells, in the DFT code but with smearing, older PAW data and coarser k-meshes, the spin–orbit part in its multicollinear form, which we trust less, differed from the projected form's by a median of 21%, and had the other sign for 6."}, "notes": ["These values belong to the calculated collinear order, which may well not be the real one, and another order would have others.", "The anisotropy field is 2K/M, the magnetic hardness is √(K/μ₀M²), and the bound on the energy product is for a coercivity as large as that field.", "The anisotropy is for 0 K, and includes the dipolar energy. We haven't tested the orbital moments against measurements.", "An element's sites are numbered as they come in the structure.", "The remaining notes are on the crystal's structure and ground state.", "Without a U, r²SCAN can turn an insulating sulfide or selenide with moments into a metal, as r²SCAN did GaV₄S₈ in our tests, though most such metals had no gap in HSE06 either.", "r²SCAN can give a metal moments that are too large, or that the real one lacks, and can choose the wrong order."], "values": {"anisotropy_constant_MJ_per_m3": 0.54, "anisotropy_energy_meV_per_magnetic_atom": 0.16, "easy_axis": "c", "hard_axis": "b", "direction_is_clear_of_the_k_point_error": true, "anisotropy_field_T": 2.5, "magnetic_hardness_parameter": 1.53, "bound_on_the_energy_product_kJ_per_m3": 58, "spin_magnetisation_T": 0.54, "orbital_moments_μB": {"spins along c": {"Co": 0.069, "Cr": -0.003, "Se1": 0.008, "Se2": 0.011, "Se3": 0.006}, "spins along a": {"Co": 0.079, "Cr": -0.01, "Se1": 0.01, "Se2": 0.009, "Se3": 0.006}}}, "structure": {"cell": {"a": 3.689, "b": 18.877, "c": 5.291}, "sites": [["Co", "4a", 0, 0.0052, 0], ["Cr", "4a", 0, 0.3289, 0.0172], ["Se", "4a", 0, 0.117, 0.25], ["Se", "4a", 0, 0.2119, 0.7986], ["Se", "4a", 0, 0.4471, 0.2332]], "relaxed_in": "r²SCAN", "starting_structure": "a calculated one from the Alexandria database"}, "ground_state": {"method": "r²SCAN", "program": "dft", "energy_above_hull_meV_per_atom": 102, "magnetic_order": "ferromagnetic"}, "notes_on_the_results": {"notes": ["Spin–orbit coupling is added to the collinear state by second variation. In r²SCAN the spin moments within atomic spheres are Co 1.75, Cr 2.82, Se1 −0.16, Se2 −0.24, Se3 −0.05 μB. The magnetic atoms are taken to be those of Co and Cr.", "The easiest direction is c. Spins along a cost 0.155 meV per magnetic atom more, and along b, the hardest, 0.271. The barrier between the first two is K = 0.54 MJ/m³, to within about 0.03 from the k-points and how they are summed.", "In meV per magnetic atom, the energy along a less that along c is made of +0.144 from spin–orbit coupling in second variation with smearing, +0.012 from removing the smearing and +0.000 from the dipolar fields between the atoms (without a sample's shape). Half the change in each element's spin–orbit energy is Co +0.083, Cr −0.008, Se +0.078. That splits what two elements cause together equally between them, and would add up to the first part if second order were exact.", "Orbital moments are means over a site's atoms, projected on orthogonalised (Löwdin) atomic orbitals, in second variation, and positive where parallel to the atom's spin.", "The dipolar part is summed over the spin density of the run without spin–orbit coupling. It leaves out each atom's field on itself, taking an atom to be all the points that lie nearest to it.", "In its projected form, r²SCAN sees the spin density only along the direction that is being tested, so a tilt of the spins away from that direction has no exchange field. Symmetry lets the spins cant when they lie along some of these directions. The projected form leaves out the energy of that canting, which can exceed the whole anisotropy, and reverse its sign.", "The finest k-mesh has 5,400 points. The directions' energies are summed on it by tetrahedra, which have no smearing but converge more slowly with the k-mesh. The density, the spin and orbital moments and the elements' shares have a Gaussian smearing of 0.1 eV. The PAW data and the cutoff, of 561 eV, are the defaults of the DFT code."]}, "run_times": {"this_property": ["r²SCAN single point (10 atoms, 200 k-points, spin-polarised): 54 s on 8 vCPUs (Intel Xeon).", "NumPy and SciPy, dipolar sum over the spin density: 7 s on 8 vCPUs (Intel Xeon).", "r²SCAN single point with force-theorem magnetic anisotropy, continued from the converged state, 2 runs (10 atoms, 200 k-points, spin-polarised): 4.5 min (1,600-point k-mesh for the non-self-consistent bands) and 8.8 min (5,400-point k-mesh for the non-self-consistent bands) on 8 vCPUs (Intel Xeon).", "Together these used 1.9 vCPU-hours."]}}